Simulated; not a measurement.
{"formula": "BaNi2In", "space_group": "P6_3/mmc", "property": "Bader charges", "method": {"name": "r²SCAN, with Bader's analysis of the density", "program": "our DFT code", "known_error": "In our tests on over 100 crystals, our DFT code's and VASP's mean charges of an element differed by 0.01 e in the median, and by about 0.3 e at most, in perchlorates, where our DFT code's match a calculation with all the electrons."}, "notes": ["A Bader charge is not an oxidation state: in a salt it's usually smaller, and in an alloy it also counts how the atoms share the space.", "Our own script averages the atoms' charges, and gives any maximum of the density on a bond between two like atoms of a non-metal or metalloid to those atoms.", "Electrons between the atoms, as in an electride, count as an atom's unless the density has a maximum there."], "structure": {"cell": {"a": 4.432, "c": 10.976}, "sites": [["Ba", "2c", "1/3", "2/3", 0.25], ["Ni", "4f", "1/3", "2/3", 0.5216], ["In", "2a", 0, 0, 0]], "relaxed_in": "r²SCAN", "starting_structure": "a calculated one from the Alexandria database"}, "values": {"mean_charges_e": {"Ba": 1.17, "Ni": -0.52, "In": -0.13}, "mean_basin_volumes_Å3": {"Ba": 30.1, "Ni": 18.9, "In": 25.4}}, "ground_state": {"method": "r²SCAN", "program": "our DFT code", "energy_above_hull_meV_per_atom": 104, "magnetic_order": "none"}, "run_times": {"this_property": ["Our DFT code, r²SCAN single point with Bader charges (8 atoms, 605 k-points): 11 s on 4 vCPUs (AMD EPYC)."]}}